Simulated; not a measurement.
{"film": "amorphous In–Ga oxide (In:Ga = 1:2)", "defect": "one added H", "method": "Plane-wave PAW DFT in VASP 6.6.1, with the potentials In_d, Ga_d_GW, Zn, O and H, at 450 eV, in a periodic amorphous cell of about 72 metal atoms, made self-consistent at the one k-point (¼, ¼, ¼). Each run begins with a rough one in PBEsol, which in a charged cell gives a BRMIX warning, as it starts from neutral atoms. Every run is a single point at a structure that r²SCAN relaxed in our DFT code, in a cell that a learned potential had quenched. A defect's structure is a minimum from a search about one site. It needn't be the lowest there, nor its charge the stable one. The cell has one defect for about 100 O, and a uniform background cancels any charge. Its O are matched to the perfect film's by the least movement, which also names any vacant site, and a distance from the defect is from the nearest of that site and its H. The O K edge is the absorption of X-rays by one O's 1s electron, in the dipole approximation, as the mean of three polarisations. The cell is made self-consistent, without spin, with a whole 1s electron or half of one taken from that O and from the cell, in the meta-GGA r²SCAN or LAK. With that density held, the empty levels are found at four special k-points. A line's energy is its level, plus the cost in total energy of the whole hole in the same functional, plus one constant for each method, which puts crystalline ZnO's highest peak at 537.6 eV, the median of seven published spectra, which span 1.1 eV. Lines are Gaussians, 1 eV wide at half height, and there are no vibrations or excitations of a second electron. Everything is for 528 to 548 eV. The edge is where the cross-section first reaches 0.25 Mb, the mean energy is weighted by it, and a peak is a maximum that stands out by 3% of the highest. An initial-state shift is the depth of r²SCAN's 1s level with no hole, less the mean in the perfect cell. For that, the levels of the half of the atoms that lie furthest from the defect are aligned with the perfect cell's. The O is the hydroxyl's, or at a vacancy the one within 4 Å whose level the vacancy changes most, up or down. It's compared with the O at the same site of the perfect film. A film's spectrum would be the mean over all its O. The initial-state shifts aren't corrected for the charged defect's periodic images or background. In, Ga and Zn count as bonded to O within 2.65, 2.35 and 2.5 Å, and to H within 2.45, 2.2 and 2.25, and H to O within 1.3.", "film's_making": "The film is modelled by 8 cubic, periodic and stoichiometric cells of 180 atoms, with no surface and no hydrogen of their own. A learned potential cooled each from a melt, at 10 K/ps from 1,900 to 700 K, at no pressure. r²SCAN relaxed the cells to zero pressure, though a cube keeps a shear stress of about 1 GPa, and aged them: it put a vacancy (neutral, and +2) or a proton at each O, or a hydride beside each metal atom, relaxed, undid that and relaxed again, and kept any form that was over 0.04 eV lower with no O–O or metal–metal bond. A wider search can still find lower ones. A sputtered or ALD film isn't made so, and its structure may differ.", "known_errors": "At three sites in r²SCAN with a whole hole, a 3×3×3 mesh in place of the four k-points changed the cross-section by 1% on average, and moved the edge and peaks by at most 0.1 eV, though a faint peak can come or go. No larger cell was tried, and no second code has repeated a spectrum.", "lab_check": "Six measured peaks of crystalline β-Ga₂O₃, In₂O₃ and Mg(OH)₂ were compared with our nearest ones. On the scale that we had fixed beforehand, from the highest peaks of ZnO and MgO, r²SCAN's with a whole hole were 1.0 eV off on average, or 30% of the peaks' spacing, which misses our bar of 15%. That matched different peaks of MgO, so after seeing the spectra we set the scale here on ZnO alone. On it the miss is 0.5 eV (15%) with a whole hole in either functional, which is no fresh test. Half a hole does as well on the oxides, but gives no separate first peak in the hydroxide. The heights weren't checked, and we found no measured spectrum of a film like these or of a defect.", "series": "O K edges: added H atoms in amorphous In–Ga oxide (In:Ga = 1:2)", "cell": {"name": "cell 6, site 135", "atoms_with_no_defect": "In24 Ga48 O108", "side_Å": 13.07, "film's_density_g/cm³": 5.82}, "charge": "+1", "hydrogen_is": "a hydroxyl", "atoms_within_4_Å_of_the_defect_or_described_below,_by_their_numbers_in_this_cell,_xyz_in_Å": "H 180: 0.00 0.00 0.00; O 135: -0.39 0.56 0.73; O 151: 0.60 -0.61 -1.34; Ga 69: -0.92 -1.67 -1.42; Ga 31: -1.03 -0.29 2.24; In 5: 0.54 2.51 0.30; O 130: -0.88 -2.55 0.23; Ga 30: 2.10 -0.28 1.95; O 72: 2.27 1.47 1.26; O 158: -2.41 -0.57 -1.70; O 105: 0.58 -0.87 2.87; O 95: 0.96 2.44 -1.81; In 18: 1.22 0.71 -2.94; In 11: 2.59 -1.50 -1.32; O 163: 2.82 -1.54 0.87; O 123: -1.40 3.16 -0.23; O 108: -2.54 -1.39 2.11; Ga 26: 0.59 -3.64 0.66; O 172: -2.77 1.83 1.87; O 109: 1.52 -3.38 -1.06; O 87: 3.25 0.35 -2.05; O 143: -0.13 3.23 2.19", "about_this_form": ["The film doesn't go back once this defect is undone, so its changes include a lasting rearrangement."], "O": "atom 135", "is": "a hydroxyl's O", "neighbours_(and_how_many_O_each_metal_has)": "Ga at 1.85 Å (4 O), In at 2.20 Å (6 O); H at 1.003 Å", "from_the_defect_Å": 1.0, "in_the_perfect_film": "Ga at 1.85 Å (4 O), Ga at 1.92 Å (4 O), Ga at 1.94 Å (5 O)", "moved_from_there_Å": 1.08, "initial-state_shift_in_r²SCAN_eV": 0.18, "of_which_the_change_from_the_perfect_film_eV": -0.1, "absorption_in_the_perfect_film": {"cross-section_in_Mb_at_every_0.5_eV_from_528_eV": {"r²SCAN, whole hole": "0.00 0.00 0.00 0.00 0.00 0.00 0.00 0.01 0.05 0.17 0.39 0.73 1.03 1.05 0.90 0.73 0.65 0.73 0.85 1.04 1.15 0.93 0.75 0.68 0.60 0.54 0.52 0.57 0.61 0.50 0.39 0.40 0.43 0.40 0.37 0.35 0.32 0.30 0.32 0.38 0.43", "r²SCAN, half a hole": "0.00 0.00 0.00 0.00 0.00 0.00 0.01 0.04 0.10 0.20 0.35 0.56 0.73 0.84 0.95 0.87 0.77 0.79 0.80 0.94 1.19 1.21 1.12 1.00 0.84 0.68 0.64 0.76 0.81 0.63 0.53 0.56 0.54 0.50 0.46 0.42 0.37 0.37 0.41 0.47 0.53", "LAK, whole hole": "0.00 0.00 0.00 0.00 0.00 0.00 0.00 0.02 0.06 0.19 0.41 0.74 1.01 1.01 0.86 0.70 0.64 0.71 0.83 1.00 1.10 0.88 0.71 0.65 0.58 0.51 0.49 0.54 0.60 0.52 0.39 0.39 0.42 0.40 0.38 0.35 0.32 0.30 0.32 0.38 0.43"}, "peaks_in_eV_(and_Mb)": {"r²SCAN, whole hole": "534.2 (1.08), 537.9 (1.16), 541.9 (0.61), 543.9 (0.43)", "r²SCAN, half a hole": "535.0 (0.95), 538.2 (1.23), 541.8 (0.82)", "LAK, whole hole": "534.2 (1.04), 537.9 (1.10), 542.0 (0.60), 544.0 (0.42)"}, "edge_eV": {"r²SCAN, whole hole": 532.72, "r²SCAN, half a hole": 532.69, "LAK, whole hole": 532.66}, "mean_energy_eV": {"r²SCAN, whole hole": 538.99, "r²SCAN, half a hole": 539.46, "LAK, whole hole": 539.0}}, "absorption_with_the_defect": {"cross-section_in_Mb_at_every_0.5_eV_from_528_eV": {"r²SCAN, whole hole": "0.00 0.00 0.00 0.00 0.00 0.00 0.00 0.00 0.02 0.07 0.16 0.32 0.56 0.76 0.79 0.63 0.54 0.60 0.73 0.84 0.91 1.08 1.15 1.10 1.08 1.00 0.88 0.73 0.65 0.67 0.69 0.65 0.51 0.35 0.26 0.23 0.23 0.23 0.24 0.29 0.33", "r²SCAN, half a hole": "0.00 0.00 0.00 0.00 0.00 0.00 0.00 0.02 0.04 0.08 0.15 0.25 0.41 0.64 0.79 0.67 0.50 0.49 0.59 0.67 0.81 0.94 0.85 0.84 1.03 1.19 1.12 0.95 0.95 1.09 1.20 1.10 0.85 0.56 0.39 0.31 0.28 0.28 0.31 0.35 0.39", "LAK, whole hole": "0.00 0.00 0.00 0.00 0.00 0.00 0.00 0.00 0.02 0.07 0.15 0.30 0.51 0.73 0.79 0.66 0.57 0.64 0.74 0.84 0.89 1.03 1.13 1.08 1.02 0.96 0.87 0.73 0.64 0.67 0.68 0.64 0.51 0.36 0.26 0.22 0.22 0.23 0.24 0.28 0.32"}, "peaks_in_eV_(and_Mb)": {"r²SCAN, whole hole": "534.8 (0.80), 538.9 (1.16), 543.0 (0.69)", "r²SCAN, half a hole": "535.0 (0.79), 538.5 (0.94), 540.6 (1.20), 543.0 (1.20)", "LAK, whole hole": "534.9 (0.79), 539.0 (1.13), 542.9 (0.68)"}, "edge_eV": {"r²SCAN, whole hole": 533.31, "r²SCAN, half a hole": 533.5, "LAK, whole hole": 533.36}, "mean_energy_eV": {"r²SCAN, whole hole": 539.59, "r²SCAN, half a hole": 540.32, "LAK, whole hole": 539.59}}, "change_from_the_perfect_film_eV": {"edge": {"r²SCAN, whole hole": 0.59, "r²SCAN, half a hole": 0.81, "LAK, whole hole": 0.7}, "mean energy": {"r²SCAN, whole hole": 0.6, "r²SCAN, half a hole": 0.86, "LAK, whole hole": 0.59}}, "run_times": ["r²SCAN ground state, with core levels and field gradients, in VASP, 2 runs (180 to 181 atoms): 615 to 742 s each on 16 vCPUs (AMD EPYC, Intel Xeon).", "r²SCAN single point with a core hole, and its absorption at that density, in VASP, 2 runs (180 to 181 atoms): 2,163 to 2,237 s each on 16 vCPUs (AMD EPYC, Intel Xeon).", "r²SCAN single point with half a core hole, and its absorption at that density, in VASP, 2 runs (180 to 181 atoms): 2,591 to 3,130 s each on 16 vCPUs (AMD EPYC, Intel Xeon).", "LAK single point with a core hole, and its absorption at that density, in VASP, 2 runs (180 to 181 atoms): 2,635 to 2,815 s each on 16 vCPUs (AMD EPYC, Intel Xeon).", "LAK ground state, with core levels and field gradients, in VASP, 2 runs (180 to 181 atoms): 721 to 842 s each on 16 vCPUs (Intel Xeon)."]}